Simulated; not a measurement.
{"formula": "LaIrCuGa5", "space_group": "Imm2", "property": "plasma frequency and Fermi velocity", "method": {"name": "r²SCAN", "program": "The DFT code and BoltzTraP2 26.3.1", "known_error": "In our tests on 28 metals, its plasma frequencies missed the measured ones by 13% in the median and were mostly too high, most of all in the magnets Fe and FeSn, at 1.7 and 2.6 times the measured."}, "notes": ["BoltzTraP2 interpolated the bands from 244 irreducible k-points. The sums over the Fermi surface are at 300 K, without spin–orbit coupling. The plasma frequency is Drude's, unscreened. All electrons are taken to have one mean free path λ, which isn't calculated. Correlations that make electrons heavier are left out."], "values": {"plasma_frequency_eV": 4.36, "rms_fermi_velocity_1e5_m_per_s": 6.2, "resistivity_times_mean_free_path_1e-16_ohm_m2": 16.9, "lowest_plasma_frequency_eV": 3.73, "highest_plasma_frequency_eV": 4.72, "resistivity_times_mean_free_path_along_best_axis_1e-16_ohm_m2": 13.5, "resistivity_times_mean_free_path_along_worst_axis_1e-16_ohm_m2": 22.8}, "structure": {"cell": {"a": 4.095, "b": 7.054, "c": 9.932}, "sites": [["La", "2a", 0, 0, 0], ["Ir", "2b", 0, 0.5, 0.2247], ["Cu", "2b", 0, 0.5, 0.7486], ["Ga", "2b", 0, 0.5, 0.9822], ["Ga", "4d", 0, 0.1934, 0.3475], ["Ga", "4d", 0, 0.1924, 0.6459]], "relaxed_in": "r²SCAN", "starting_structure": "a calculated one from the Open Quantum Materials Database"}, "ground_state": {"method": "r²SCAN", "program": "dft", "energy_above_hull_meV_per_atom": 57, "magnetic_order": "none"}, "notes_on_the_results": {"notes": ["The plasma frequency is 4.72 eV along a, 4.57 along c and 3.73 along b, with a root mean square of 4.36. On their own k-mesh, these sums have 0.34 states per eV and atom at the Fermi level.", "The resistivity times λ is 13.5 × 10⁻¹⁶ Ω m² along a, 16.6 along c and 22.8 along b, with a harmonic mean of 16.9."]}, "run_times": {"this_property": ["r²SCAN single point with band energies (8 atoms, 288 k-points, bands at 98 k-points): 19 s on 4 vCPUs (AMD EPYC).", "r²SCAN single point with band energies, 2 runs (8 atoms, 288 k-points): 10 s (bands at 244 k-points) and 16 s (bands at 320 k-points) on 16 vCPUs (AMD EPYC).", "BoltzTraP2, band interpolation and Boltzmann transport, 2 runs (8 atoms, 5 bands): 13 s (98 irreducible k-points) and 13 s (244 irreducible k-points) on 4 vCPUs (AMD EPYC).", "Together these used 9.9 vCPU-minutes."]}}